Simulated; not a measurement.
{"formula": "Ca6TiO8", "space_group": "Fm-3m", "property": "lattice thermal conductivity", "of": {"temperature_K": 600}, "method": {"name": "the phonons' Boltzmann equation with three-phonon, four-phonon and isotope scattering, and wave-like tunnelling between branches, on forces from r²SCAN", "program": "The DFT code, phono3py 4.13 and FourPhonon 1.3, with our own scripts for the force constants", "known_error": "In our test of r²SCAN near 300 K on 7 crystals with such strongly damped phonons, it was typically a factor of 1.4 from the measured value, and mostly too low."}, "notes": ["The crystal is taken as perfectly ordered, and any mixing of its elements on one kind of site, as in a solid solution, would usually lower the conductivity, and greatly if their masses differ widely.", "The conductivity is a mean over directions, for the perfect lattice as it is at 0 K, whether or not that survives to this temperature.", "The force constants were fitted to the forces in 42 randomly displaced supercells, with Born charges found by perturbation theory with r²SCAN.", "The strongest bonds set the cubic forces' share, which says little of a loosely held atom.", "The carriers' medians are weighted by the heat that each mode carries, and that of the free path needn't be the product of the other two. These medians follow whichever modes still carry the heat, so more scattering can raise them.", "Branches are counted from the lowest at each wavevector.", "The phonons' mesh has 729 wavevectors, and a listed mode's share of the heat is that of all its equivalent wavevectors together. The modes nearest Γ also stand for the longer waves that the mesh misses, so their shares, and those of the lowest frequencies, depend on the mesh.", "Tunnelling between branches is in the conductivity, and is left out of the shares of the heat and of the medians.", "The grains' walls are taken to scatter every phonon.", "An element's sites are numbered in the order in which the structure lists them.", "Wavevectors q are in the reciprocal axes of the conventional cell.", "The remaining notes are on the crystal's structure and ground state.", "In a wide-gap oxide of Ti, V, Nb, Ta, Mo or W, the gap in r²SCAN is typically 0 to 15% below the measured edge of absorption, by our tests."], "caution": "Some of these results are doubtful; see the notes after them.", "values": {"conductivity_W_per_m_K": 4.0, "isotopically_pure_conductivity_W_per_m_K": 4.0, "conductivity_in_100_nm_grains_W_per_m_K": 3.1, "frequency_below_which_heat_is_carried_in_100_nm_grains_cm-1": {"50%": 103, "90%": 265}, "percent_of_heat_by_the_lowest_three_branches_in_100_nm_grains": 72, "lattice_thermal_diffusivity_mm2_per_s": 1.4, "isochoric_heat_capacity_MJ_per_m3_K": 2.82, "heat_carriers": {"median_free_path_nm": 23, "median_speed_km_per_s": 4.5, "median_lifetime_ps": 4.1, "percent_of_heat_capacity_that_carries_half_the_heat": 0.51}, "frequency_below_which_heat_is_carried_cm-1": {"50%": 81, "90%": 240}, "percent_of_heat_by_frequency_cm-1": {"0 to 50": 16, "50 to 100": 43, "100 to 150": 20, "150 to 200": 6, "200 to 250": 6, "250 to 300": 4, "300 to 350": 1, "over 350": 4}, "percent_of_heat_by_branch": {"1": 26, "2": 28, "3": 26, "4": 1, "5": 1, "6": 3, "7 to 45": 16}, "modes_that_carry_the_most_heat": [{"branch": 3, "at": "q = (1/9, 1/9, 1/9)", "equivalent_wavevectors": 8, "frequency_cm-1": 55, "speed_km_per_s": 8.0, "lifetime_ps": 16, "percent_of_heat": 12.1}, {"branch": 1, "at": "q = (2/9, 0, 0)", "equivalent_wavevectors": 6, "frequency_cm-1": 37, "speed_km_per_s": 4.6, "lifetime_ps": 26, "percent_of_heat": 4.7}, {"branch": 2, "at": "q = (2/9, 0, 0)", "equivalent_wavevectors": 6, "frequency_cm-1": 37, "speed_km_per_s": 4.6, "lifetime_ps": 26, "percent_of_heat": 4.7}, {"branch": 1, "at": "q = (2/9, 2/9, 0)", "equivalent_wavevectors": 12, "frequency_cm-1": 53, "speed_km_per_s": 4.7, "lifetime_ps": 14, "percent_of_heat": 4.3}, {"branch": 1, "at": "q = (1/3, 1/9, 1/9)", "equivalent_wavevectors": 24, "frequency_cm-1": 60, "speed_km_per_s": 4.3, "lifetime_ps": 7.5, "percent_of_heat": 3.5}, {"branch": 1, "at": "q = (1/9, 1/9, 1/9)", "equivalent_wavevectors": 8, "frequency_cm-1": 33, "speed_km_per_s": 4.7, "lifetime_ps": 12, "percent_of_heat": 3.2}, {"branch": 2, "at": "q = (1/9, 1/9, 1/9)", "equivalent_wavevectors": 8, "frequency_cm-1": 33, "speed_km_per_s": 4.7, "lifetime_ps": 12, "percent_of_heat": 3.2}, {"branch": 2, "at": "q = (1/3, 1/9, 1/9)", "equivalent_wavevectors": 24, "frequency_cm-1": 62, "speed_km_per_s": 4.6, "lifetime_ps": 5.8, "percent_of_heat": 3.2}], "heat_capacity_weighted_anharmonic_linewidth_percent_of_frequency": 5.0, "cubic_forces_at_classical_thermal_displacements_percent_of_harmonic": 20, "four_phonon_percent_of_heat_carrying_phonons_scattering": 9, "tunnelling_percent_of_conductivity": 18}, "structure": {"cell": {"a": 9.416}, "sites": [["Ca", "24d", 0, 0.25, 0.25], ["Ti", "4a", 0, 0, 0], ["O", "8c", 0.25, 0.25, 0.25], ["O", "24e", 0.2131, 0, 0]], "relaxed_in": "r²SCAN", "starting_structure": "a calculated one from the Alexandria database"}, "ground_state": {"method": "r²SCAN", "program": "dft", "energy_above_hull_meV_per_atom": 15, "magnetic_order": "none"}, "notes_on_the_results": {"notes": ["The conductivity would be 9% higher without four-phonon scattering, and unchanged in the relaxation-time approximation.", "Our own correction for the longest sound waves, which phono3py's mesh samples poorly, gives 12% of the conductivity.", "Tunnelling isn't calculated again for the mean values without four-phonon scattering, with one isotope of each element and in grains, but is held at 0.73 W/(m K).", "By the fitted force constants, the lowest optical mode at Γ is 131 cm⁻¹, with 97% of its kinetic energy on Ca; and the lowest mode of the waves that double the cell, at L, is 111 cm⁻¹, moving the atoms mostly across the wavevector, with 65% of its kinetic energy on Ca, 20% on O (16% on O2) and 15% on Ti.", "At 600 K its phonons are strongly damped. Heat then also shifts their frequencies, which is left out, and can change the value by a third or more.", "A separate calculation of its harmonic spectrum, by frozen waves, found no imaginary mode at its own wavevectors."]}, "run_times": {"this_property": ["Drawing of randomly displaced supercells: 1 s on 4 vCPUs (AMD EPYC).", "r²SCAN single point, 16 runs: from 17 s (45 atoms, 4 k-points) to 34 s (45 atoms, 2×2×2 k-mesh) on 4 vCPUs (AMD EPYC), summing to 6.3 min.", "r²SCAN single point, 30 runs: from 10 s (60 atoms, 2×2×2 k-mesh) to 38 s (75 atoms, 2×2×2 k-mesh) on 16 vCPUs, summing to 8.1 min.", "r²SCAN DFPT permittivity and Born charges with their ground state (15 atoms, 4×4×4 k-mesh, further k-points of its own for the field's response): 10 s on 16 vCPUs (AMD EPYC).", "phono3py and FourPhonon, phonon Boltzmann transport with three-phonon scattering and randomly sampled four-phonon processes, after a fit of force constants to given forces (15 atoms, 729 three-phonon q-points): 2.3 min on 16 vCPUs (AMD EPYC).", "Together these used 3.2 vCPU-hours."]}}